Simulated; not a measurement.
{"material": "amorphous Si₅₂Ta₃₇La₁₁ oxynitride with 26% N", "family": "silicate, aluminate and oxynitride glasses", "design": {"Al": 0, "Mg": 0, "Sr": 0, "La": 11, "Y": 0, "Sc": 0, "Ta": 37, "Ti": 0, "nitrogen": 26}, "nominal_atomic_percent": {"Si": 18.02, "Ta": 12.82, "La": 3.81, "O": 48.35, "N": 16.99}, "method": "A learned potential (a NEP fitted to r²SCAN) cooled 16 melts of about 399 atoms from 3761 K at 7 K/ps in LAMMPS. Anions were kept from pairing in the melts, and any percentage of N in the name is of the anions. The densities and neighbours are the potential's, at 300 K, over the 16 that stayed amorphous. The mean coordination counts the anions around a cation, which lie within 3.2 Å of La, 2.1 Å of Si and 2.6 Å of Ta, or 0.1 Å more for nitrogen. The neighbours are counted in the same way. The rest are means over small cells, which the potential quenched faster. r²SCAN in the DFT code relaxed the atoms without spin, in a cell whose volume the potential had set, and HSE06 was run on the result. A gap lies between a cell's highest filled and lowest empty levels at Γ, so tail and defect states count. The formation energy is from the elements' crystals and O₂ and N₂ molecules, with no correction. The quench is many orders of magnitude faster than any real melt's, and the glass has no hydrogen or pores, so a deposited film may be denser or lighter. This composition may crystallise, unmix or lose nitrogen when it is really melted.", "check_against_measurements": {"summary": "This method's density was compared with 56 measurements on bulk silicate, aluminate and oxynitride glasses, of which 23 were new after the potential's last refit. It was 4% low on average and 11% low at worst, in the only glass with Ta, and a change between two glasses was off by 3.7% (root mean square). Only one glass had Ti, and every one with nitrogen also had Mg, Sr, Sc, Y or La. The number density is the same quantity over the known mean mass, so it has the same errors. No deposited film was compared, and nor was any gap, formation energy or coordination number.", "properties": {"density": {"bar": "met", "least_change_taken_as_resolved": "8%"}, "number density": {"bar": "met", "least_change_taken_as_resolved": "8%"}}}, "density_g_per_cm3": {"mean": 5.061, "standard_error": 0.021}, "atoms_per_nm3": {"mean": 69.765, "standard_error": 0.287}, "mean_coordination": {"mean": 4.819, "standard_error": 0.013}, "formation_energy_ev_per_atom": {"mean": -2.461, "standard_error": 0.003}, "r2scan_gap_ev": {"mean": 2.84, "standard_error": 0.128}, "hse06_gap_ev": {"mean": 3.74, "standard_error": 0.135}, "each_glass_density_g_per_cm3": [5.181, 5.072, 5.092, 5.185, 4.93, 5.043, 5.137, 5.052, 5.052, 5.074, 4.909, 4.94, 5.151, 4.988, 5.125, 5.039], "neighbours": {"La": {"O": {"number": 5.566, "distance_angstrom": 2.588}, "N": {"number": 1.463, "distance_angstrom": 2.675}}, "Si": {"O": {"number": 2.775, "distance_angstrom": 1.638}, "N": {"number": 1.227, "distance_angstrom": 1.72}}, "Ta": {"O": {"number": 3.472, "distance_angstrom": 2.004}, "N": {"number": 1.836, "distance_angstrom": 2.023}}}, "small_cells": {"asked": 6, "relaxed": 6, "with_hse06": 6, "whose_relaxation_ended_early": 0, "with_crystalline_order": 0}, "run_times": ["a learned potential's quench at 7 K/ps in LAMMPS, 4 melts to a run, 4 runs (398 to 401 atoms): 4,257 to 4,298 s each on 4 vCPUs (AMD EPYC).", "a learned potential's quench of 6 small cells in LAMMPS (78 atoms): 210 s on 4 vCPUs (AMD EPYC).", "r²SCAN relaxation, 6 runs (78 to 81 atoms): 30 to 137 s each on 16 vCPUs (AMD EPYC).", "r²SCAN single point, 6 runs (78 to 81 atoms): 5 to 10 s each on 16 vCPUs (AMD EPYC, Intel Xeon).", "HSE06 single point, 6 runs (78 to 81 atoms): 12 to 32 s each on 16 vCPUs (AMD EPYC, Intel Xeon)."]}